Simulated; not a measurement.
{"formula": "CuAl2", "space_group": "I4_1/amd", "property": "plasma frequency and Fermi velocity", "method": {"name": "r²SCAN", "program": "The DFT code and BoltzTraP2 26.3.1", "known_error": "In our tests on 28 metals, its plasma frequencies missed the measured ones by 13% in the median and were mostly too high, most of all in the magnets Fe and FeSn, at 1.7 and 2.6 times the measured."}, "notes": ["BoltzTraP2 interpolated the bands from 555 irreducible k-points. The sums over the Fermi surface are at 300 K, without spin–orbit coupling. The plasma frequency is Drude's, unscreened. All electrons are taken to have one mean free path λ, which isn't calculated. Correlations that make electrons heavier are left out."], "structure": {"origin_choice": 2, "cell": {"a": 2.786, "c": 22.882}, "sites": [["Cu", "4a", 0, 0.75, 0.125], ["Al", "8e", 0, 0.25, 0.3025]], "relaxed_in": "r²SCAN", "starting_structure": "a calculated one from the Alexandria database"}, "values": {"plasma_frequency_eV": 7.32, "rms_fermi_velocity_1e5_m_per_s": 9.94, "resistivity_times_mean_free_path_1e-16_ohm_m2": 9.74, "lowest_plasma_frequency_eV": 5.44, "highest_plasma_frequency_eV": 8.09, "resistivity_times_mean_free_path_along_best_axis_1e-16_ohm_m2": 8.19, "resistivity_times_mean_free_path_along_worst_axis_1e-16_ohm_m2": 15.7}, "ground_state": {"method": "r²SCAN", "program": "dft", "energy_above_hull_meV_per_atom": 120, "magnetic_order": "none"}, "notes_on_the_results": {"notes": ["The plasma frequency is 8.09 eV in the ab plane and 5.44 along c, with a root mean square of 7.32. On their own k-mesh, these sums have 0.31 states per eV and atom at the Fermi level.", "The resistivity times λ is 8.19 × 10⁻¹⁶ Ω m² in the ab plane and 15.7 along c, with a harmonic mean of 9.74.", "The remaining notes are on the crystal's structure and ground state.", "The crystal lies 120 meV per atom above another structure of this formula, one from the Materials Project in space group Fm-3m."]}, "run_times": {"this_property": ["r²SCAN single point with band energies, 4 runs (6 atoms, 484 k-points): from 6 s (bands at 92 k-points) to 22 s (bands at 320 k-points) on 4 vCPUs, summing to 55 s.", "r²SCAN single point with band energies (6 atoms, 484 k-points, bands at 555 k-points): 7 s on 16 vCPUs (AMD EPYC).", "BoltzTraP2, band interpolation and Boltzmann transport, 3 runs (6 atoms, 5 bands): from 12 s (218 irreducible k-points) to 13 s (92 irreducible k-points) on 4 vCPUs (Intel Xeon), summing to 37 s.", "Together these used 8.0 vCPU-minutes."]}}